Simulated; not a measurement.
{"material": "amorphous Ge₀.₇Si₀.₃O₂ on monolayer WSe₂", "family": "amorphous insulators on monolayer channels", "design": {"channel": "WSe2", "host": "Ge", "guest": "Si", "share": 0.3, "nitrogen": 0}, "what": "one periodic stack of amorphous Ge₀.₇Si₀.₃O₂ and monolayer WSe₂, with two interfaces", "formula": "W12Ge32H8O96Se24Si14", "method": "A stack is periodic, with one perfect trigonal prismatic sheet of 12 formula units between the two faces of a film of the insulator. The film was melted and quenched alone by the learned potential PET-MAD, with every mass set to 25 u, and four hydrogens on each face, which extra anions balance (two H₂O in an oxide). Restraints kept it within 21 Å, the anions apart, and each hydrogen on an anion near its face. That potential, with D3's dispersion, laid the sheet on the film and set the stack's height. Then r²SCAN+rVV10 relaxed its atoms for up to about eight steps at Γ, and r²SCAN at one other k-point lined up the sheet and the film's middle by the potentials at their atoms. The insulator's edges are medians over 6 cells of the glass alone, which PET-MAD quenched and r²SCAN relaxed. They are from PBE0 with 1/ε∞ of exact exchange, in one snapshot of PET-MAD's zero-point and 300 K vibrations. The sheet is cut from the 2H crystal, as r²SCAN+rVV10 relaxes that. Its edges are the free sheet's in HSE06, each moved as spin–orbit coupling moves r²SCAN's. The code is our DFT code, but for the crystal, the spin–orbit shifts and the glass's ε∞, which are VASP's. VASP is version 6.6.1, in our patched build r9 for the channel, and its unpatched build for the permittivity. Stacks and cells of the glass are tested by their structures, with limits of our own, and those that fail are left out of the means. A stack fails if its film flew apart in the melt, if its film is polarised, if it holds a molecule of N₂, or if it partly crystallised. A cell of the glass fails for either of the last two reasons, and also counts as partly crystallised if neighbouring cations' bond-order vectors q₆ overlap by over 0.5 on average. One with a bond between two anions is also run in r²SCAN on 2×2×2 k-points, and fails unless it has a gap of at least 0.5 eV there. Any that fail several tests are counted under only one. The method's own check against measurements was made without these tests. A film counts as polarised if its ions' formal charges, such as −2 for O, add up to a dipole of over 15 e Å, or if its potential varies by over 1 eV with depth. That potential is r²SCAN's at the atoms, less the bulk glass's, averaged over each of six layers 3 Å deep, and without the part that the two surfaces share in the median of this design's films.", "check_against_measurements": {"summary": "This method failed its check, against 20 barriers for holes by photoemission on MoS₂ and WS₂ of one or more layers. A change of insulator was 1.31 eV off (root mean square), where 0.5 was allowed and predicting no change gives 1.28. The values were 1.0 eV off, and the worst, one each of TiO₂ and ZnO, 2.5 eV. Three changes of channel on silica were 0.95 eV off, against 0.57. Six conduction edges by internal photoemission were from 0.4 eV too low to 1.4 eV too high. These figures are from before hydrogen was tethered to the anions in the melt. The channel's gap, which the barrier for electrons subtracts, is unchecked, as are the density, the permittivity and the bonds.", "properties": {}}, "caveats": ["A stack has a gap if r²SCAN gives it over 0.3 eV at its one k-point. The others are averaged in, and the mean is unsound if they are the majority.", "By our own rule, a cell is partly crystallised if its cations' strongest Bragg peak is over half a perfect crystal's. Glassy ones have 0.15 to 0.4 of it, and some lie between.", "The hybrid's gaps of these glasses can miss those of real films by about 2 eV either way. Silica's is 9.9 eV against a measured 8.9 (Afanas'ev and Stesmans, 2000).", "The quick quench leaves defects in some films, such as molecules of water, or silicon with under four anions."], "caution": "Some of these results are doubtful; see the notes after them.", "this_stack": {"electron_barrier_ev": 0.45, "hole_barrier_ev": 5.237, "r2scan_gap_at_one_k_point_ev": 1.871}, "mean_of_all_stacks": {"electron_barrier_ev": 0.354, "hole_barrier_ev": 5.329, "percent_with_a_gap": 100.0}, "stacks_in_the_mean": "9 of 16", "partly_crystallised": false, "strongest_bragg_peak_of_the_cations": 0.181, "closest_pair_across_without_hydrogen": {"atoms": "Se–O", "angstrom": 2.96}, "hydrogens_on_no_anion": 0, "oxygens_with_two_or_more_hydrogens": 0, "silicons_with_under_four_anions": 0, "quench_ps": 14.7, "structure_from_learned_potential": {"lattice_angstrom": [[11.424, 0.0, 0.0], [-5.712, 9.894, 0.0], [0.0, 0.0, 29.234]], "sites_fractional": [["W", 0.1656, 0.6589, 0.0593], ["Se", 0.8307, 0.3238, 0.0036], ["Se", 0.8313, 0.3259, 0.1168], ["W", 0.3297, 0.9907, 0.0609], ["Se", 0.9978, 0.6584, 0.0025], ["Se", 0.9988, 0.6587, 0.1154], ["W", 0.1637, 0.1584, 0.0603], ["Se", 0.8309, 0.8254, 0.0023], ["Se", 0.8301, 0.8258, 0.1157], ["W", 0.3308, 0.4915, 0.0598], ["Se", 0.998, 0.1585, 0.0029], ["Se", 0.9962, 0.1576, 0.1167], ["W", 0.4973, 0.825, 0.0598], ["Se", 0.1643, 0.491, 0.0028], ["Se", 0.1647, 0.4928, 0.1163], ["W", 0.4964, 0.3245, 0.0602], ["Se", 0.1651, 0.9924, 0.0035], ["Se", 0.1621, 0.9907, 0.1172], ["W", 0.6639, 0.6589, 0.0592], ["Se", 0.3303, 0.3243, 0.0031], ["Se", 0.3308, 0.3256, 0.117], ["W", 0.8301, 0.9918, 0.0593], ["Se", 0.4967, 0.6582, 0.0026], ["Se", 0.498, 0.6584, 0.1164], ["W", 0.6636, 0.1578, 0.0604], ["Se", 0.3316, 0.8265, 0.0029], ["Se", 0.3306, 0.8238, 0.117], ["W", 0.8311, 0.4915, 0.0594], ["Se", 0.4949, 0.1561, 0.0045], ["Se", 0.4972, 0.1586, 0.1175], ["W", 0.9972, 0.8257, 0.0595], ["Se", 0.6633, 0.4903, 0.0028], ["Se", 0.6646, 0.4924, 0.1159], ["W", 0.9977, 0.3248, 0.0599], ["Se", 0.6634, 0.9923, 0.0028], ["Se", 0.664, 0.9911, 0.1168], ["O", 0.0313, 0.2476, 0.8856], ["Si", 0.891, 0.5368, 0.4857], ["O", 0.3444, 0.0332, 0.5965], ["O", 0.0736, 0.3588, 0.223], ["Ge", 0.8137, 0.1678, 0.4066], ["O", 0.66, 0.3451, 0.3584], ["O", 0.4136, 0.8675, 0.5392], ["O", 0.1618, 0.0122, 0.6586], ["Ge", 0.035, 0.4163, 0.6666], ["O", 0.2475, 0.9248, 0.8976], ["O", 0.0546, 0.9012, 0.4807], ["O", 0.0359, 0.4096, 0.8167], ["O", 0.8551, 0.6755, 0.1974], ["O", 0.9058, 0.262, 0.4547], ["O", 0.8117, 0.2329, 0.8523], ["O", 0.5103, 0.476, 0.6188], ["Ge", 0.1794, 0.2284, 0.4423], ["Ge", 0.2603, 0.0552, 0.3844], ["O", 0.4376, 0.4758, 0.8744], ["Si", 0.2021, 0.3379, 0.7207], ["O", 0.2836, 0.5863, 0.837], ["Si", 0.584, 0.1808, 0.3606], ["O", 0.4811, 0.4749, 0.3239], ["O", 0.677, 0.9395, 0.3066], ["Si", 0.7346, 0.7207, 0.6817], ["Ge", 0.2859, 0.5346, 0.432], ["O", 0.3803, 0.8597, 0.2952], ["O", 0.0019, 0.7486, 0.8545], ["O", 0.1908, 0.0849, 0.336], ["O", 0.0329, 0.6493, 0.4623], ["O", 0.2995, 0.8887, 0.4592], ["O", 0.4064, 0.6295, 0.5987], ["Si", 0.6754, 0.7732, 0.7817], ["O", 0.1595, 0.6432, 0.7726], ["O", 0.1462, 0.4896, 0.396], ["Ge", 0.2235, 0.8309, 0.273], ["O", 0.5506, 0.424, 0.7743], ["O", 0.1305, 0.0489, 0.5692], ["Ge", 0.0488, 0.8969, 0.5401], ["Si", 0.5432, 0.6238, 0.6025], ["O", 0.9101, 0.8643, 0.3151], ["O", 0.9009, 0.264, 0.3586], ["O", 0.8813, 0.8303, 0.5565], ["Ge", 0.0971, 0.0652, 0.778], ["Ge", 0.0435, 0.8774, 0.6897], ["O", 0.7256, 0.7749, 0.4696], ["Ge", 0.4465, 0.6136, 0.8452], ["O", 0.0102, 0.9311, 0.7413], ["Ge", 0.5423, 0.5761, 0.3725], ["O", 0.332, 0.3961, 0.6873], ["Ge", 0.7385, 0.8273, 0.3087], ["O", 0.537, 0.7554, 0.8806], ["Ge", 0.0396, 0.6321, 0.7331], ["Ge", 0.1208, 0.922, 0.864], ["O", 0.0605, 0.2911, 0.6925], ["O", 0.888, 0.8045, 0.6628], ["O", 0.6044, 0.5068, 0.4121], ["O", 0.2033, 0.5401, 0.6578], ["O", 0.7981, 0.4343, 0.4447], ["O", 0.9223, 0.4623, 0.5275], ["Si", 0.651, 0.3786, 0.7992], ["O", 0.4234, 0.0977, 0.3701], ["O", 0.7969, 0.9852, 0.8908], ["O", 0.7053, 0.5687, 0.6916], ["O", 0.7138, 0.3588, 0.7505], ["Ge", 0.3904, 0.8173, 0.4821], ["O", 0.5002, 0.3027, 0.6806], ["Ge", 0.6174, 0.415, 0.7192], ["O", 0.8235, 0.5956, 0.2886], ["O", 0.9904, 0.4495, 0.9033], ["O", 0.5628, 0.0095, 0.8704], ["O", 0.1365, 0.8856, 0.3949], ["O", 0.3098, 0.2386, 0.6174], ["O", 0.2792, 0.396, 0.46], ["O", 0.3262, 0.4278, 0.2439], ["O", 0.4055, 0.2389, 0.2717], ["O", 0.8793, 0.6336, 0.3784], ["Si", 0.1779, 0.5232, 0.7948], ["O", 0.2269, 0.4545, 0.7572], ["O", 0.1438, 0.3779, 0.308], ["Ge", 0.236, 0.1139, 0.279], ["O", 0.9424, 0.3866, 0.616], ["O", 0.6782, 0.9092, 0.8014], ["O", 0.5699, 0.0006, 0.2255], ["O", 0.2883, 0.7701, 0.6202], ["O", 0.7092, 0.7831, 0.7283], ["Ge", 0.7539, 0.7137, 0.5208], ["Ge", 0.6463, 0.9177, 0.8596], ["O", 0.7819, 0.7538, 0.8139], ["O", 0.129, 0.8034, 0.5544], ["Si", 0.2662, 0.6212, 0.6106], ["O", 0.7621, 0.4957, 0.8337], ["O", 0.0591, 0.1397, 0.484], ["O", 0.1594, 0.5454, 0.5689], ["O", 0.7984, 0.0076, 0.414], ["Ge", 0.7107, 0.9181, 0.4634], ["O", 0.425, 0.6115, 0.3958], ["O", 0.5239, 0.6486, 0.7917], ["Si", 0.1674, 0.3318, 0.2583], ["O", 0.9978, 0.2849, 0.5465], ["Ge", 0.7383, 0.48, 0.3969], ["O", 0.6052, 0.132, 0.3105], ["O", 0.1045, 0.2229, 0.3896], ["O", 0.7851, 0.0268, 0.5109], ["Ge", 0.9625, 0.0765, 0.8704], ["Ge", 0.9351, 0.1786, 0.5], ["O", 0.0983, 0.7567, 0.3151], ["O", 0.6414, 0.7274, 0.6415], ["O", 0.1338, 0.1743, 0.2561], ["O", 0.1097, 0.7693, 0.6959], ["O", 0.6753, 0.7335, 0.3583], ["O", 0.6417, 0.2614, 0.9192], ["O", 0.5931, 0.4752, 0.231], ["O", 0.2954, 0.6421, 0.4753], ["O", 0.9151, 0.6517, 0.7609], ["Ge", 0.9342, 0.7235, 0.3269], ["Si", 0.4118, 0.3535, 0.6512], ["Ge", 0.6477, 0.186, 0.8681], ["Ge", 0.4564, 0.4104, 0.2688], ["O", 0.1969, 0.2121, 0.7483], ["O", 0.0495, 0.0026, 0.8956], ["Si", 0.0045, 0.4228, 0.5636], ["O", 0.6062, 0.6509, 0.5518], ["O", 0.5723, 0.2395, 0.8279], ["O", 0.2215, 0.9727, 0.2506], ["O", 0.5446, 0.8793, 0.4552], ["O", 0.9756, 0.0775, 0.8108], ["O", 0.2788, 0.1554, 0.4321], ["O", 0.801, 0.5962, 0.5069], ["Ge", 0.2954, 0.8727, 0.5758], ["Ge", 0.5541, 0.9764, 0.2849], ["O", 0.1704, 0.7205, 0.2258], ["O", 0.6507, 0.1392, 0.402], ["Si", 0.2353, 0.0792, 0.6107], ["Ge", 0.7425, 0.6242, 0.2433], ["O", 0.191, 0.0192, 0.8143], ["Ge", 0.0769, 0.343, 0.3627], ["Ge", 0.1259, 0.8207, 0.4502], ["O", 0.6868, 0.7386, 0.2564], ["Si", 0.9687, 0.3382, 0.8647], ["O", 0.9628, 0.4759, 0.7061], ["Ge", 0.8679, 0.6645, 0.816], ["H", 0.6205, 0.0962, 0.2192], ["H", 0.1575, 0.6328, 0.2338], ["H", 0.9395, 0.6829, 0.2073], ["H", 0.0945, 0.3604, 0.1909], ["H", 0.9988, 0.5332, 0.8927], ["H", 0.3457, 0.4016, 0.8743], ["H", 0.6131, 0.3262, 0.9126], ["H", 0.3184, 0.9236, 0.8799]]}, "structure_after_r2scan": {"lattice_angstrom": [[11.424, 0.0, 0.0], [-5.712, 9.894, 0.0], [0.0, 0.0, 29.234]], "sites_fractional": [["W", 0.1642, 0.6302, 0.0586], ["Se", 0.8315, 0.2952, 0.0022], ["Se", 0.8302, 0.2961, 0.1161], ["W", 0.329, 0.9615, 0.0596], ["Se", 0.997, 0.6302, 0.0016], ["Se", 0.9974, 0.6294, 0.1155], ["W", 0.1633, 0.1291, 0.0591], ["Se", 0.83, 0.7963, 0.0012], ["Se", 0.8295, 0.7984, 0.1153], ["W", 0.3312, 0.4625, 0.0591], ["Se", 0.9978, 0.1301, 0.0015], ["Se", 0.9961, 0.1283, 0.116], ["W", 0.496, 0.7956, 0.0588], ["Se", 0.1646, 0.4626, 0.002], ["Se", 0.1644, 0.4635, 0.1156], ["W", 0.4963, 0.2953, 0.0592], ["Se", 0.1633, 0.9625, 0.0021], ["Se", 0.1621, 0.962, 0.1165], ["W", 0.6635, 0.6304, 0.0588], ["Se", 0.3302, 0.2956, 0.0019], ["Se", 0.3301, 0.2955, 0.1164], ["W", 0.83, 0.9635, 0.0581], ["Se", 0.4963, 0.6291, 0.0016], ["Se", 0.4974, 0.6299, 0.1163], ["W", 0.6629, 0.1294, 0.059], ["Se", 0.3301, 0.7967, 0.0015], ["Se", 0.3302, 0.7953, 0.1164], ["W", 0.8306, 0.4625, 0.0587], ["Se", 0.494, 0.1269, 0.0026], ["Se", 0.4964, 0.129, 0.1166], ["W", 0.9959, 0.7962, 0.0589], ["Se", 0.6631, 0.4633, 0.0023], ["Se", 0.6641, 0.4631, 0.1158], ["W", 0.9972, 0.2955, 0.059], ["Se", 0.6621, 0.9629, 0.0014], ["Se", 0.6636, 0.9625, 0.1156], ["O", 0.0423, 0.2622, 0.8849], ["Si", 0.89, 0.5427, 0.4875], ["O", 0.3532, 0.0441, 0.5957], ["O", 0.0673, 0.3627, 0.2251], ["Ge", 0.8085, 0.1686, 0.4065], ["O", 0.6641, 0.349, 0.3597], ["O", 0.416, 0.876, 0.5361], ["O", 0.1349, 0.9933, 0.6443], ["Ge", 0.0373, 0.4298, 0.668], ["O", 0.2618, 0.943, 0.892], ["O", 0.0516, 0.9014, 0.4757], ["O", 0.0493, 0.4293, 0.8179], ["O", 0.8591, 0.6707, 0.2004], ["O", 0.8999, 0.2636, 0.4547], ["O", 0.8236, 0.2536, 0.8529], ["O", 0.5107, 0.4822, 0.6181], ["Ge", 0.1666, 0.2223, 0.4428], ["Ge", 0.256, 0.0577, 0.3833], ["O", 0.4486, 0.4881, 0.8706], ["Si", 0.2085, 0.355, 0.7217], ["O", 0.3006, 0.6132, 0.8354], ["Si", 0.582, 0.1844, 0.3615], ["O", 0.4733, 0.4623, 0.3244], ["O", 0.6744, 0.9428, 0.3065], ["Si", 0.7233, 0.7309, 0.6853], ["Ge", 0.2768, 0.5288, 0.4327], ["O", 0.3732, 0.8682, 0.2985], ["O", 0.0047, 0.759, 0.8557], ["O", 0.1893, 0.091, 0.3352], ["O", 0.0321, 0.6489, 0.4625], ["O", 0.2958, 0.8847, 0.4556], ["O", 0.4035, 0.632, 0.5963], ["Si", 0.6873, 0.8003, 0.7827], ["O", 0.1659, 0.6604, 0.7727], ["O", 0.1367, 0.4865, 0.3972], ["Ge", 0.2169, 0.8302, 0.2732], ["O", 0.5264, 0.4132, 0.7795], ["O", 0.16, 0.076, 0.5585], ["Ge", 0.0606, 0.9172, 0.5348], ["Si", 0.5426, 0.6317, 0.6036], ["O", 0.9039, 0.8661, 0.318], ["O", 0.8948, 0.2638, 0.3584], ["O", 0.8962, 0.8573, 0.5543], ["Ge", 0.0973, 0.077, 0.7748], ["Ge", 0.0349, 0.882, 0.6859], ["O", 0.7273, 0.7794, 0.4703], ["Ge", 0.4591, 0.6312, 0.8454], ["O", 0.01, 0.9634, 0.7317], ["Ge", 0.5337, 0.5707, 0.3711], ["O", 0.3363, 0.4118, 0.687], ["Ge", 0.7331, 0.8279, 0.3082], ["O", 0.5461, 0.7711, 0.8821], ["Ge", 0.0438, 0.6489, 0.7346], ["Ge", 0.1285, 0.9334, 0.8608], ["O", 0.0652, 0.3074, 0.6945], ["O", 0.873, 0.7887, 0.6641], ["O", 0.6005, 0.5089, 0.4119], ["O", 0.2045, 0.5532, 0.6573], ["O", 0.7906, 0.4406, 0.4478], ["O", 0.9184, 0.4646, 0.5288], ["Si", 0.6439, 0.3909, 0.8039], ["O", 0.4222, 0.1075, 0.3716], ["O", 0.8105, 0.9996, 0.8914], ["O", 0.6731, 0.5789, 0.7018], ["O", 0.7113, 0.3804, 0.7547], ["Ge", 0.3867, 0.8159, 0.48], ["O", 0.4987, 0.311, 0.6824], ["Ge", 0.6001, 0.4198, 0.7249], ["O", 0.8054, 0.5939, 0.2935], ["O", 0.0053, 0.4634, 0.9055], ["O", 0.5777, 0.0297, 0.8753], ["O", 0.136, 0.8848, 0.3916], ["O", 0.306, 0.2415, 0.6211], ["O", 0.2641, 0.3891, 0.4618], ["O", 0.3215, 0.4294, 0.2447], ["O", 0.3995, 0.2361, 0.2692], ["O", 0.8787, 0.6389, 0.381], ["Si", 0.1892, 0.5434, 0.7953], ["O", 0.2371, 0.4756, 0.7568], ["O", 0.1418, 0.3782, 0.3089], ["Ge", 0.2298, 0.1141, 0.2776], ["O", 0.9426, 0.3915, 0.6175], ["O", 0.6811, 0.9294, 0.8036], ["O", 0.5498, 0.9864, 0.2266], ["O", 0.2879, 0.777, 0.6169], ["O", 0.7157, 0.8159, 0.7286], ["Ge", 0.7639, 0.7301, 0.5225], ["Ge", 0.6562, 0.935, 0.8628], ["O", 0.8031, 0.7885, 0.8122], ["O", 0.1362, 0.82, 0.5507], ["Si", 0.265, 0.6272, 0.6089], ["O", 0.7535, 0.5179, 0.8355], ["O", 0.0437, 0.1326, 0.4841], ["O", 0.1559, 0.5461, 0.5684], ["O", 0.7949, 0.0088, 0.4133], ["Ge", 0.706, 0.9183, 0.4621], ["O", 0.412, 0.599, 0.395], ["O", 0.5432, 0.665, 0.7931], ["Si", 0.1624, 0.333, 0.2584], ["O", 0.9885, 0.2838, 0.5472], ["Ge", 0.7364, 0.4845, 0.3981], ["O", 0.6023, 0.1327, 0.3121], ["O", 0.0948, 0.2199, 0.3899], ["O", 0.7722, 0.0278, 0.5099], ["Ge", 0.9741, 0.0922, 0.8694], ["Ge", 0.9248, 0.1786, 0.5004], ["O", 0.0864, 0.7487, 0.3135], ["O", 0.6296, 0.7341, 0.6444], ["O", 0.1273, 0.1753, 0.2559], ["O", 0.1127, 0.7867, 0.6973], ["O", 0.6599, 0.7311, 0.3567], ["O", 0.6638, 0.2844, 0.9235], ["O", 0.5888, 0.4777, 0.2308], ["O", 0.2927, 0.64, 0.4758], ["O", 0.9196, 0.6689, 0.762], ["Ge", 0.9276, 0.7247, 0.3282], ["Si", 0.4128, 0.3626, 0.652], ["Ge", 0.6622, 0.206, 0.8726], ["Ge", 0.4511, 0.408, 0.2676], ["O", 0.2054, 0.2301, 0.7489], ["O", 0.0665, 0.0217, 0.8923], ["Si", 0.0002, 0.4241, 0.5646], ["O", 0.6192, 0.669, 0.5551], ["O", 0.5794, 0.2536, 0.8332], ["O", 0.2087, 0.9685, 0.251], ["O", 0.5386, 0.8712, 0.4521], ["O", 0.9816, 0.0929, 0.8093], ["O", 0.2661, 0.1498, 0.4325], ["O", 0.8114, 0.6118, 0.5109], ["Ge", 0.3004, 0.884, 0.5733], ["Ge", 0.5476, 0.9768, 0.286], ["O", 0.172, 0.7222, 0.2259], ["O", 0.6453, 0.1401, 0.4036], ["Si", 0.2396, 0.0878, 0.6059], ["Ge", 0.74, 0.6242, 0.2438], ["O", 0.1812, 0.0109, 0.8067], ["Ge", 0.0707, 0.342, 0.3626], ["Ge", 0.1223, 0.8178, 0.4467], ["O", 0.6893, 0.7441, 0.2552], ["Si", 0.9812, 0.3553, 0.8658], ["O", 0.9665, 0.4939, 0.7062], ["Ge", 0.8707, 0.6822, 0.8171], ["H", 0.6396, 0.0356, 0.2139], ["H", 0.1732, 0.6395, 0.2319], ["H", 0.9344, 0.659, 0.2094], ["H", 0.0811, 0.3636, 0.1925], ["H", 0.0092, 0.5474, 0.8983], ["H", 0.3804, 0.4507, 0.8942], ["H", 0.6372, 0.3516, 0.9186], ["H", 0.3299, 0.9371, 0.8742]]}, "definitions": "The barrier for holes is the channel's valence edge less the insulator's, and that for electrons is the insulator's conduction edge less the channel's. By our own rule, the glass's valence edge passes over one filled level for every 20 anions, which in oxides usually puts it 0.2 to 0.7 eV under the highest, and with nitrogen can put it further. Its conduction edge passes over up to as many empty levels that are spread over fewer than ten atoms.", "notes_on_the_results": {"caveats": ["The barriers rest on the dipoles of the film's faces, which the potential and the assumed amount of hydrogen set, and the standard errors leave that out. The potential feels no long-range field, and nothing keeps a film unpolarised. So a stack's barriers are for the film's middle, between faces whose own can differ by up to 1 eV in the stacks that count. An insulator that is grown on a sheet may meet it quite differently, and its screening of the sheet's gap isn't included."]}, "run_times": ["r²SCAN and HSE06 on the channel in our DFT code, 2 runs (3 to 12 atoms): 24 to 45 s each on 16 vCPUs (AMD EPYC, Intel Xeon).", "melt, quench and vibrations of the glass with PET-MAD, 6 runs (111 atoms): 1,515 to 1,641 s each on 4 vCPUs (AMD EPYC).", "r²SCAN relaxation of the glass in our DFT code, 6 runs (111 atoms): 100 to 684 s each on 16 vCPUs (AMD EPYC).", "levels of the glass in our DFT code, once with HSE06 and twice with dielectric-dependent PBE0, 6 runs (111 atoms): 326 to 715 s each on 16 vCPUs (AMD EPYC, Intel Xeon).", "melt and quench of the film with PET-MAD, 16 runs (150 atoms): 1,009 to 2,237 s each on 4 vCPUs (AMD EPYC, Intel Xeon).", "relaxation of the sheet on the film with PET-MAD and D3, 16 runs (186 atoms): 239 to 808 s each on 4 vCPUs (AMD EPYC, Intel Xeon).", "r²SCAN+rVV10 relaxation of the stack in our DFT code, 16 runs (186 atoms): 89 to 171 s each on 16 vCPUs (AMD EPYC, Intel Xeon)."]}